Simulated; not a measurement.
{"formula": "NiIrGe2", "space_group": "Pmc2_1", "property": "Bader charges", "method": {"name": "r²SCAN, with Bader's analysis of the density", "program": "our DFT code", "known_error": "In our tests on over 100 crystals, our DFT code's and VASP's mean charges of an element differed by 0.01 e in the median, and by about 0.3 e at most, in perchlorates, where our DFT code's match a calculation with all the electrons."}, "notes": ["Sites are numbered by element in the order of the structure's list, and are given only where an element's atoms differ by 0.05 e or more.", "A Bader charge is not an oxidation state: in a salt it's usually smaller, and in an alloy it also counts how the atoms share the space.", "Our own script averages the atoms' charges, and gives any maximum of the density on a bond between two like atoms of a non-metal or metalloid to those atoms.", "Electrons between the atoms, as in an electride, count as an atom's unless the density has a maximum there.", "The values leave out spin–orbit coupling."], "caution": "The crystal's structure or ground state is in some doubt; see the notes after the results.", "values": {"mean_charges_e": {"Ni": -0.11, "Ir": -0.66, "Ge": 0.38}, "charges_of_unlike_sites_e": {"Ge1": 0.46, "Ge2": 0.31}, "mean_basin_volumes_Å3": {"Ni": 12.1, "Ir": 18.3, "Ge": 13.8}}, "structure": {"cell": {"a": 3.524, "b": 6.025, "c": 5.456}, "sites": [["Ni", "2a", 0, 0.0524, 0], ["Ir", "2b", 0.5, 0.4447, 0.0047], ["Ge", "2a", 0, 0.3217, 0.314], ["Ge", "2b", 0.5, 0.1581, 0.6904]], "relaxed_in": "r²SCAN", "starting_structure": "a calculated one from the Open Quantum Materials Database"}, "ground_state": {"method": "r²SCAN", "program": "our DFT code", "energy_above_hull_meV_per_atom": 27, "magnetic_order": "none"}, "notes_on_the_results": {"notes": ["The remaining notes are on the crystal's structure and ground state.", "The crystal lies 27 meV per atom above another structure of this formula, one from OQMD in space group Pmn2_1."]}, "run_times": {"this_property": ["Our DFT code, r²SCAN single point with Bader charges (8 atoms, 756 k-points): 81 s on 4 vCPUs (Intel Xeon)."]}}